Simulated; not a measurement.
{"formula": "Ni8Ir", "space_group": "I4/mmm", "property": "Bader charges", "method": {"name": "r²SCAN, with Bader's analysis of the density", "program": "our DFT code", "known_error": "In our tests on over 100 crystals, our DFT code's and VASP's mean charges of an element differed by 0.01 e in the median, and by about 0.3 e at most, in perchlorates, where our DFT code's match a calculation with all the electrons."}, "notes": ["A Bader charge is not an oxidation state: in a salt it's usually smaller, and in an alloy it also counts how the atoms share the space.", "Our own script averages the atoms' charges, and gives any maximum of the density on a bond between two like atoms of a non-metal or metalloid to those atoms.", "Electrons between the atoms, as in an electride, count as an atom's unless the density has a maximum there.", "The values leave out spin–orbit coupling.", "The remaining notes are on the crystal's structure and ground state.", "The magnetic orders were compared without spin–orbit coupling, which is strong on Ir, and can change which is lowest.", "r²SCAN can give a metal moments that are too large, or that the real one lacks, and can choose the wrong order."], "structure": {"cell": {"a": 7.481, "c": 3.551}, "sites": [["Ni", "8h", 0.3318, 0.3318, 0], ["Ni", "8i", 0.3359, 0, 0], ["Ir", "2a", 0, 0, 0]], "relaxed_in": "r²SCAN", "starting_structure": "a calculated one from the Alexandria database"}, "values": {"mean_charges_e": {"Ni": 0.06, "Ir": -0.52}, "mean_basin_volumes_Å3": {"Ni": 10.5, "Ir": 15.7}}, "ground_state": {"method": "r²SCAN", "program": "our DFT code", "energy_above_hull_meV_per_atom": 10, "magnetic_order": "ferromagnetic"}, "run_times": {"this_property": ["Our DFT code, r²SCAN single point with Bader charges (9 atoms, 1,029 k-points, spin-polarised): 1.8 min on 4 vCPUs (AMD EPYC)."]}}